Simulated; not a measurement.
{"material": "amorphous Si₇₈Ca₂₂ oxide", "family": "silicate glasses and oxynitrides", "design": {"base": "Si", "second": "Ca", "second_percent": 22, "third": null, "third_percent": 0, "fourth": null, "fourth_percent": 0, "nitrogen": 0}, "nominal_atomic_percent": {"Ca": 7.91, "O": 64.03, "Si": 28.06}, "method": "The learned potential PET-MAD-S 1.6 cooled 6 melts of about 100 atoms (starting temperature 3800 to 4400 K) at 83 to 98 K/ps, with its pressure corrected to DFT's, to 45% of their starting temperature, and then to 300 K in a few ps. r²SCAN+rVV10 then relaxed each glass's atoms and volume at 0 K. Springs kept the hot anions from pairing. So fast a quench leaves more disorder than a real glass has, and the composition may really crystallise or unmix. VASP then calculated the cells in r²SCAN+rVV10 at one k-point, without spin. A cell counts as relaxed if no force is over 0.15 eV/Å. A learned potential proposes how the ions follow a strain or a field, and directions in which it slides are pinned. That can leave one cell's modulus a fifth too high. The moduli are Voigt's averages, an upper bound. Neighbours are counted within 1.32 times the cation's usual distance to its three nearest anions, and their means are over the cations. The mean bond length averages each kind of bond's median. The formation energy is from the elements' crystals and molecules, whose runs had their own cutoff and k-meshes, with no correction. The electrons' responses are plain r²SCAN's. The spectrum is of independent electrons on a finer mesh, with the empty bands raised by HSE06's shift. Tauc's line is fitted where α is 30,000 to 200,000 per cm, and no gap is given where it ends well below the cells' lowest transitions. The index is at 633 nm, from ε∞ in a finite field, with that spectrum's dispersion.", "check_against_measurements": {"summary": "Against measurements on dense films and bulk glasses of oxides and oxynitrides, this method's mean error, and its root-mean-square error in a change, were: density 1% low and 5% (45 cases); Young's modulus 18% low and 21% (29 cases); index 1% high and 3% (34 cases); dielectric constant κ 3% low and 37% (76 cases); Tauc gap 13% low and 23% (31 cases, and 1 with no value). Over amorphous materials of all sorts, they were 1% high and 2% for 50 bond lengths, and 1% high and 13% for 53 coordination numbers. No formation energy or thermal conductivity was compared.", "properties": {"density": {"bar": "met", "least_change_taken_as_resolved": "12%"}, "Young's modulus": {"bar": "missed, with an error in a change of 21% (23% among films), against a bar of 11% and 64% for predicting no change", "least_change_taken_as_resolved": "26%"}, "refractive index": {"bar": "missed, with an error in a change of 4.1% among films, against a bar of 3.5% and 19% for predicting no change", "least_change_taken_as_resolved": "7%"}, "dielectric constant κ": {"bar": "missed, with an error in a change of 37% (45% among films), against a bar of 15% and 90% for predicting no change", "least_change_taken_as_resolved": "45%"}, "Tauc gap": {"bar": "missed, with an error in a change of 23%, against a bar of 9% and 39% for predicting no change", "least_change_taken_as_resolved": "26%"}, "mean bond length": {"bar": "missed, with an error in a change of 2.7% among films, against a bar of 2% and 22% for predicting no change", "least_change_taken_as_resolved": "4%"}, "mean coordination number": {"bar": "missed, with an error in a change of 13% (15% among films), against a bar of 10% and 69% for predicting no change", "least_change_taken_as_resolved": "17%"}}}, "density_g_per_cm3": {"mean": 2.497, "standard_error": 0.024, "cells": 6}, "youngs_modulus_gpa": {"mean": 67.13, "standard_error": 1.763, "cells": 6}, "refractive_index": {"mean": 1.542, "standard_error": 0.008, "cells": 4}, "static_dielectric_constant": {"mean": 5.649, "standard_error": 0.266, "cells": 4}, "tauc_gap_ev": {"mean": 6.897, "standard_error": 0.066, "cells": 4}, "mean_coordination": {"mean": 4.417, "standard_error": 0.027, "cells": 6}, "mean_bond_length_angstrom": {"mean": 1.856, "standard_error": 0.008, "cells": 6}, "formation_energy_ev_per_atom": {"mean": -3.062, "standard_error": 0.005, "cells": 6}, "reuss_lower_bound_on_youngs_modulus_gpa": 60.736, "neighbours": {"Ca": {"O": {"number": 5.875, "median_distance_angstrom": 2.406}}, "O": {"Ca": {"number": 0.734, "median_distance_angstrom": 2.406}, "Si": {"number": 1.75, "median_distance_angstrom": 1.625}}, "Si": {"O": {"number": 4.0, "median_distance_angstrom": 1.625}}}, "spectrum": {"note": "Near and below the gap it includes the defect states that so fast a quench leaves.", "photon_energy_ev": [5.9, 6.4, 6.9, 7.4, 7.9, 8.4, 8.9, 9.4, 9.9], "epsilon_2": [0.001, 0.013, 0.053, 0.112, 0.217, 0.416, 0.76, 1.232, 1.524]}, "notes_on_the_results": {"remarks": ["HSE06's highest filled and lowest empty levels at Γ, which may be a defect's, lie 5.86, 6.00, 5.93, 6.12 eV apart in the cells. It puts the six levels on each side of the gap 1.18 eV further apart, on average, than r²SCAN does.", "Tauc's line is fitted to the cells' mean r²SCAN spectrum of independent electrons, raised by that much, where α is 30,000 to 200,000 cm⁻¹. α first reaches 10,000 cm⁻¹ at 6.85 eV and 100,000 cm⁻¹ at 8.45 eV.", "The cells' own indices are 1.558, 1.522, 1.542, 1.547, and those cells' mean density is 2.497 g/cm³."]}, "run_times": ["melt and quench on the learned potential PET-MAD-S 1.6 (with VASP's single points, to correct its pressure), 6 runs (100 atoms): 4,132 to 8,112 s each on 4 vCPUs (AMD EPYC, Intel Xeon).", "r²SCAN+rVV10 relaxation in VASP, 6 runs (100 atoms): 493 to 1,715 s each on 16 vCPUs (AMD EPYC, Intel Xeon).", "r²SCAN response to a field in VASP, 4 runs (100 atoms): 1,079 to 2,523 s each on 16 vCPUs (AMD EPYC, Intel Xeon).", "r²SCAN response to a field in VASP (again, by damped steps, as the Born charges had missed their sum rule), 3 runs (100 atoms): 2,355 to 3,127 s each on 16 vCPUs (AMD EPYC).", "r²SCAN+rVV10 force constants in VASP, 4 runs (100 atoms): 554 to 957 s each on 16 vCPUs (AMD EPYC).", "r²SCAN+rVV10 elastic constants in VASP, 6 runs (100 atoms): 883 to 1,369 s each on 16 vCPUs (AMD EPYC, Intel Xeon).", "HSE06 levels in VASP, 4 runs (100 atoms): 143 to 207 s each on 16 vCPUs (AMD EPYC, Intel Xeon).", "r²SCAN optical spectrum in VASP, 4 runs (100 atoms): 477 to 852 s each on 16 vCPUs (AMD EPYC)."]}